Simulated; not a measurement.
{"formula": "Ca2IrB", "space_group": "R3m", "property": "electric field gradients and quadrupole couplings", "method": {"name": "r²SCAN+rVV10", "program": "dft", "known_error": "In our tests on 74 crystals, 83 quadrupole couplings of various elements lay typically 10% from the measured ones, and within 25% four times in five, though small ones can be far off."}, "notes": ["Spin–orbit coupling is left out, which can move the gradients at and beside Ir. In our tests it moved some heavy elements' by next to nothing, and Bi's in Bi₂Se₃ by over half."], "caution": "Some of these results are doubtful; see the notes after them.", "values": {"sites": null}, "structure": {"cell": {"a": 3.654, "c": 23.186}, "sites": [["Ca", "3a", 0, 0, 0], ["Ca", "3a", 0, 0, 0.183], ["Ir", "3a", 0, 0, 0.4247], ["B", "3a", 0, 0, 0.7582]], "relaxed_in": "r²SCAN+rVV10", "starting_structure": "a calculated one from the Alexandria database"}, "ground_state": {"method": "r²SCAN+rVV10", "program": "dft", "energy_above_hull_meV_per_atom": 34, "magnetic_order": "none"}, "notes_on_the_results": {"notes": ["The gradients are for atoms at rest. Vzz is the tensor's principal value of largest size, in 10²¹ V/m², and η its asymmetry. C_Q is the size of eQVzz/h, for ¹⁹¹Ir, which has spin 3/2 and Q = +816 mb (Stone, IAEA, INDC(NDS)-0833, 2021). A site's number counts its element's sites in the structure's order. None is given as a value, since a gradient at Ir didn't settle.", "The gradient at Ir didn't settle, since its Vzz of about +0.52 changes by 0.43 on a coarser mesh of k-points.", "Vzz at other sites: Ca1 −2.45, Ca2 −2.37, B +1.53.", "At another element's site that isn't called unsure, a coarser mesh of k-points may change the gradient by up to a quarter, or by 0.04 × 10²¹ V/m² where it is small.", "The remaining notes are on the crystal's structure and ground state.", "Another structure of this formula, one from our own calculations in space group P-3m1, lies 34 meV per atom below the crystal."]}, "run_times": {"this_property": ["r²SCAN+rVV10 single point with electric field gradients, 2 runs (4 atoms, 800 eV cutoff): 35 s (5,324 k-points) and 59 s (12,500 k-points) on 16 vCPUs (AMD EPYC)."]}}